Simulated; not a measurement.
{"formula": "RbAuI3", "space_group": "C2/m", "property": "relaxed structure and ground state", "method": {"name": "PBEsol", "program": "VASP 6.6.1", "in_general": "The crystal is relaxed with density functional theory in VASP, a plane-wave PAW code, using PBEsol, a GGA functional, with spin. DFT starts from a learned potential's guess (PET-MAD or PET-OMat) where that lies near the starting structure, and from the starting structure too where the guess goes far. A few collinear magnetic orders are tried wherever a moment survives, and the relaxation keeps the starting symmetry unless such an order lowers it. All this is at 0 K, for perfectly ordered crystals, without zero-point energy, spin–orbit coupling, a Hubbard U or long-range dispersion forces. VASP gives the energies, forces and stresses, and our own optimiser moves the atoms and the cell, with the stress corrected for the finite cutoff.", "caveats": ["Spin–orbit coupling, which is left out, may narrow or close this gap. In our tests on 207 iodides, pooled over methods from PBE and r²SCAN to hybrids and G₀W₀, it took 0.2 eV off the gap in the median, and up to 0.5."]}, "structure": {"cell": {"a": 13.34, "b": 7.897, "c": 8.437, "beta": 118.45}, "sites": [["Rb", "4i", 0.2244, 0, 0.7176], ["Au", "2a", 0, 0, 0], ["Au", "2d", 0, 0.5, 0.5], ["I", "4i", 0.2217, 0, 0.1532], ["I", "8j", 0.0322, 0.2618, 0.3036]], "relaxed_in": "PBEsol", "starting_structure": "a measured one from the Crystallography Open Database", "before_relaxation": {"space_group": "C2/m", "cell": {"a": 13.594, "b": 7.932, "c": 8.725, "beta": 119.74}, "sites": [["Rb", "4i", 0.2328, 0, 0.7357], ["Au", "2a", 0, 0, 0], ["Au", "2d", 0, 0.5, 0.5], ["I", "4i", 0.2172, 0, 0.1493], ["I", "8j", 0.0357, 0.2656, 0.3177]]}}, "values": {"volume_Å3_per_atom": 39.07, "density_g_per_cm3": 5.64, "formation_energy_eV_per_atom": -0.655, "band_gap_eV": 0.45, "least_direct_gap_eV": 0.53, "magnetic_order": "none"}, "measured": ["Measured at 295 K: a = 13.594 Å, b = 7.932 Å, c = 8.725 Å and β = 119.74° (Matsushita et al., Acta Crystallographica E, 2005; COD 2206809). The relaxed volume is 4.3% smaller. In the measured cell, the relaxed fractional coordinates put every atom within 0.15 Å of its measured place."], "notes_on_the_results": {"notes": ["Relaxed RbAuI₃: space group C2/m, 10 atoms in the primitive cell, 39.07 Å³ per atom, 5.64 g/cm³", "Neighbours: Rb has 9 I at 3.69 to 4.07 Å [1 more I at 4.75 Å]. Au1 has 6 I (2 at 2.60 and 4 at 3.16 Å, the nearest two 180° apart). Au2 has 6 I (4 at 2.67 and 2 at 3.46 Å) [AuI₄ square]. I1 has 2 Au at 2.60 and 3.46 Å and 3 Rb (1 at 3.69 and 2 at 4.07 Å). I2 has 2 Au at 2.67 and 3.16 Å (164° apart) and 3 Rb (1 at 3.81, 1 at 3.83 and 1 at 3.93 Å).", "Formation energy: −0.655 eV per atom, from bcc Rb (space group Im-3m), fcc Au (space group Fm-3m) and solid I₂ (space group Cmce).", "Magnetism: no moments survive from a start with parallel spins.", "Band gap (PBEsol): 0.45 eV, indirect, from a point near k = (0.62, 0, −0.45) to a point near k = (0, 0.51, 0). The least direct gap is 0.53 eV, at a point near k = (0.03, 0.48, 0). Spin–orbit coupling, which is left out, may narrow or close this gap. In our tests on 207 iodides, pooled over methods from PBE and r²SCAN to hybrids and G₀W₀, it took 0.2 eV off the gap in the median, and up to 0.5. Here k is in the reciprocal axes of the conventional cell."]}, "run_times": {"this_calculation": ["VASP, PBEsol single point, 2 runs (10 atoms): 46 s (16 k-points, spin-polarised, light settings) and 92 s (4×4×4 k-mesh) on 16 vCPUs.", "The learned potential PET-OMat, finite-difference Hessian to precondition DFT's relaxation, 2 runs (10 atoms): 10 s each on 4 vCPUs (AMD EPYC).", "VASP, PBEsol relaxation, 2 runs (10 atoms): 4.3 min (60 k-points, 3 steps) and 4.5 min (24 k-points, 6 steps) on 16 vCPUs (AMD EPYC).", "VASP, PBEsol single point with band energies (10 atoms, 60 k-points, bands at 233 k-points): 8.8 min on 16 vCPUs (AMD EPYC).", "Together these used 5.3 vCPU-hours."]}}